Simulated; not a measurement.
{"formula": "Zr10Bi3Sb3", "space_group": "P-62m", "property": "optical response and colour of a metal", "method": {"name": "r²SCAN", "program": "dft", "known_error": "In our tests on 21 metals, its reflectance near 633 nm missed the measured one by 4 percentage points in the median, but by 19 to 28 in copper, TiN and AuAl₂, and in an earlier test by 38 in VN."}, "notes": ["The spectrum is that of independent particles, without local fields or spin–orbit coupling. The free electrons' damping isn't calculated, but taken as 0.1 eV. The transitions between bands are smeared by 0.1 eV, and their lifetimes, which would smooth peaks and dips, are left out.", "A reflectance is a flat surface's at normal incidence, and the colour is that of its mirror reflection in daylight. They and ε are means over polarisations. The film is free-standing and has that mean ε, and the sunlight is AM1.5G. The sphere is far smaller than the wavelength, and a value for a range is a mean over photon energy.", "The lowest plasmon is taken as the first energy at which ε₁ rises through zero with an ε₂ under 2, or under 5 if that zero is sharp. The strongest peak of energy loss can lie far higher. Over 8 eV ε₁ often grazes zero, so the plasmon can be many eV wide, and another zero could have counted. Its energy hasn't been tested against measurement."], "structure": {"cell": {"a": 8.601, "c": 5.803}, "sites": [["Zr", "3f", 0.2182, 0, 0], ["Zr", "3g", 0.7303, 0, 0.5], ["Zr", "4h", "1/3", "2/3", 0.2565], ["Bi", "3f", 0.5995, 0, 0], ["Sb", "3g", 0.3749, 0, 0.5]], "relaxed_in": "r²SCAN", "starting_structure": "a calculated one from the Alexandria database"}, "values": {"unscreened_plasma_energy_of_free_electrons_eV": 2.25, "least_unscreened_plasma_energy_over_polarisations_eV": 1.29, "polarisation_of_plasmon_and_onset": "along c", "lowest_plasmon_eV": 16.91, "interband_onset_eV": null, "reflectance_percent": {"450 nm": 45, "550 nm": 46, "633 nm": 53, "650 nm": 55}, "permittivity_at_633_nm": {"ε1": -1.3, "ε2": 18}, "interband_ε2": {"0.5 eV": 61, "0.75 eV": 38, "1 eV": 33, "1.25 eV": 28, "1.5 eV": 28, "2 eV": 17, "3 eV": 14, "5 eV": 11}, "plasmonic_quality_−ε1/ε2_at_633_nm": 0.08, "colour_CIELAB": {"L*": 74, "a*": 4, "b*": 2, "C*": 5}, "sunlight_absorbed_by_an_opaque_piece_percent": 46, "daylight_through_a_10_nm_film_percent": 29, "width_of_hyperbolic_range_eV": 0.0, "absorption_of_a_small_sphere_in_water_um2_per_um3": {"400 to 700 nm": 15, "700 to 1350 nm": 4.8}, "mean_interband_ε2_from_800_to_2500_nm": 35}, "ground_state": {"method": "r²SCAN", "program": "dft", "energy_above_hull_meV_per_atom": 43, "magnetic_order": "none"}, "notes_on_the_results": {"notes": ["The free electrons' plasma energy is 2.25 eV (1.3 across c and 3.4 along c). The plasmon is given for light polarised along c, where the crystal conducts best. That polarisation's ε₁ first rises through zero at 1.24 eV, but with an ε₂ of 25 that is too damped to count as a plasmon. The lowest zero that is sharp, or has little loss, is the plasmon at 16.91 eV.", "For light polarised along c, the ε₂ of the transitions between bands is already over 1 at 0.3 eV, the lowest energy that is looked at, so no onset is given. A clear window, in which it stays under 1 just above the plasmon, is looked for only where the plasmon lies under 5 eV.", "The absorption of a small sphere of it in water has no strong, clear peak between 0.5 and 5 eV, but rises to 42 μm² per μm³ by 5 eV. The sphere's plasmon needs ε₁ near −3.5 and a small ε₂.", "From 3.86 eV to 5.44 eV, ε₁ is negative for one polarisation and positive for another, and that is the widest of several such stretches. But to count as hyperbolic it has to be larger in size than ε₂ in both, and no such range is 0.05 eV wide. Within that stretch it comes nearest at 4.49 eV, where ε is 2.6 + 13i across c and −2.5 + 12i along c."]}, "run_times": {"this_property": ["r²SCAN single point with independent-particle optics (16 atoms, 200 k-points, 260 bands, k·p interpolation between the k-points): 4.3 min on 4 vCPUs (Intel Xeon)."]}}